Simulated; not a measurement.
{"formula": "BaCaCoN2", "space_group": "C2/m", "property": "surface energy and band edges", "of": {"face": "(1 0 0)", "termination": "N, with Ba at 0.67 Å beneath it as cut"}, "method": {"name": "r²SCAN on a slab, with HSE06 for the band edges that are marked so", "program": "dft", "known_error": "Magnets with a gap are untested, and on ten faces of other crystals ionisation energies were on average 0.8 eV too low in r²SCAN and 0.4 eV off in HSE06, and up to 1.7 and 1.1 too low."}, "notes": ["Those differ slightly, which adds to the error of any difference between the runs, and can by itself fail a check.", "The slab was started in the crystal's magnetic order, and no other was tried at the face.", "The band edges are the crystal's own, and leave out the face's states in the gap.", "The moments are sizes, for each element's outermost atoms, however deep those lie. Each is within a sphere whose radius is about 0.4 of its atom's shortest bond, so a change in that bond at the face changes the value by that alone.", "The cut breaks 4.9 Ba–N (2.77 Å), 4.9 Ca–N (2.36 Å), 4.9 Co–N (1.94 Å) and 2.5 Co–Co (2.37 Å) bonds per nm², for the two new faces together.", "The slab's atoms weren't shaken in DFT, so any distortion that orders the orbitals at the face may have been missed. In our tests with a U on six faces whose ions have a choice of orbitals, shaking lowered two surface energies, by 12 and 23%.", "The slab is bare and stoichiometric. A learned potential (PET-OMat) chose its cut and starting positions, from which r²SCAN relaxed it, with its middle held. A reconstruction may have been missed.", "The remaining notes are on the crystal's structure and ground state.", "r²SCAN can choose the wrong magnetic order, or give one to a crystal that really has none."], "caution": "Some of these results are doubtful; see the notes after them.", "structure": {"cell": {"a": 12.261, "b": 4.959, "c": 8.224, "beta": 130.26}, "sites": [["Ba", "4i", 0.0839, 0, 0.3607], ["Ca", "4i", 0.3094, 0, 0.1632], ["Co", "4i", 0.3733, 0, 0.8794], ["N", "4i", 0.1929, 0, 0.7877], ["N", "4i", 0.4878, 0, 0.8111]], "relaxed_in": "r²SCAN", "starting_structure": "a calculated one, made by putting other elements into a structure from the Materials Project or the Crystallography Open Database and relaxing it with the learned potential PET-OMat", "slab": {"atoms": 50, "thickness_A": 23.4, "surface_cell": {"a": 4.96, "b": 8.22, "gamma": 90.0}}}, "values": {"surface_energy_J_per_m2": 0.62, "ionisation_energy_eV": 1.64, "electron_affinity_eV": 1.25, "ionisation_energy_hse06_eV": 2.54, "electron_affinity_hse06_eV": 0.93, "gap_at_face_eV": 0.19, "empty_surface_states_below_conduction_bottom_eV": 0.2, "tensile_surface_stress_averaged_over_directions_N_per_m": 0.6, "outer_atoms_move_out_from_slab_middle_A": {"N": -1.08}, "moment_within_spheres_of_topmost_atoms_μB": {"Co": 1.58}, "their_moment_within_spheres_in_the_crystal_μB": {"Co": 1.62}}, "ground_state": {"method": "r²SCAN", "program": "dft", "energy_above_hull_meV_per_atom": 55, "magnetic_order": "antiferromagnetic"}, "notes_on_the_results": {"notes": ["The ionisation energy lies outside the usual range, so it may be wrong.", "Relaxing moves N atoms by up to 1.3 Å, so the values are of a face that has rearranged, and may no longer end as it was cut.", "The lowest of the face's empty states lies only 1.45 eV under the vacuum level, and so may reach well outside the face.", "The remaining notes are on the crystal's structure and ground state.", "Without a U, the gap in r²SCAN of a compound with moments on an open d shell can be several times too narrow."]}, "run_times": {"this_property": ["The learned potential PET-OMat, first guess at the structure, which DFT may not use (10 atoms): 8 s on 4 vCPUs (Intel Xeon).", "The learned potential PET-OMat, screening and relaxations of candidate slabs, 3 runs (at most 96 atoms): from 23 s (1 face) to 5.6 min (13 faces) on 16 vCPUs, summing to 7.1 min.", "r²SCAN relaxation in a fixed cell, with its SCF unconverged (20 atoms, 25 k-points, spin-polarised, cell with vacuum): 8.3 min on 4 vCPUs (AMD EPYC).", "r²SCAN relaxation in a fixed cell (20 atoms, 25 k-points, spin-polarised, cell with vacuum, 7 steps): 14 min on 16 vCPUs (Intel Xeon).", "r²SCAN relaxation in a fixed cell, 5 runs (spin-polarised, cell with vacuum): from 51 s (20 atoms, 64 k-points, 4 steps) to 5.2 min (50 atoms, 15 k-points, 6 steps) on 16 vCPUs, summing to 13 min.", "r²SCAN single point (20 atoms, 121 k-points, spin-polarised, cell with vacuum): 19 s on one H100 GPU.", "r²SCAN single point, 2 runs (spin-polarised, cell with vacuum): 36 s (20 atoms, 25 k-points) and 11 min (30 atoms, 121 k-points) on 16 vCPUs.", "r²SCAN single point, 2 runs (spin-polarised): 6 s (10 atoms, 11×11×11 k-mesh) and 8 s (50 atoms, 12 k-points, cell with vacuum) on one H100 GPU.", "r²SCAN single point (10 atoms, 168 k-points, spin-polarised): 2.6 min on 4 vCPUs (AMD EPYC 7R43).", "r²SCAN single point (10 atoms, 192 k-points, spin-polarised): 19 s on 16 vCPUs (Intel Xeon).", "r²SCAN single point with band energies (30 atoms, 121 k-points, bands at 26 k-points, spin-polarised, cell with vacuum): 15 min on 16 vCPUs (Intel Xeon).", "HSE06 single point with band energies (10 atoms, 45 k-points, bands at 4 k-points, spin-polarised): 76 s on 16 vCPUs (Intel Xeon).", "r²SCAN single point with band energies, 2 runs (10 atoms, bands at 1 k-point, spin-polarised): 27 s (45 k-points) and 50 s (108 k-points) on 4 vCPUs (Intel Xeon).", "r²SCAN single point with band energies, 2 runs (spin-polarised, cell with vacuum): 6.6 min (50 atoms, 24 k-points, bands at 22 k-points) and 8.4 min (80 atoms, 12 k-points, bands at 17 k-points) on 16 vCPUs (Intel Xeon).", "HSE06 single point, 3 runs (spin-polarised, cell with vacuum): from 1.9 min (20 atoms, 25 k-points) to 6.9 min (30 atoms, 8 k-points) on 16 vCPUs, summing to 15 min.", "r²SCAN relaxation in a fixed cell (50 atoms, 9 k-points, spin-polarised, cell with vacuum, 6 steps): 2.0 min on 16 vCPUs (AMD EPYC).", "r²SCAN single point, 5 runs (spin-polarised, cell with vacuum): from 31 s (30 atoms, 24 k-points) to 98 s (80 atoms, 12 k-points) on 16 vCPUs, summing to 4.6 min.", "Together these used 28 vCPU-hours and 33 s of an H100.", "These runs were for 3 cuts of its faces together."]}}